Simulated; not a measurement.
{"formula": "BaZnO2", "space_group": "P3_121", "property": "spin–orbit splittings at the band edges", "method": {"name": "r²SCAN with spin–orbit coupling", "program": "dft", "known_error": "In our tests on 11 semiconductors with no atom heavier than tellurium, r²SCAN's split-off energies were typically 5% under the measured ones (in Carrier and Wei, arXiv:cond-mat/0403409), while its gaps are usually too narrow, and its spin splittings have had only one test against measurement (Sakano et al., arXiv:1205.3005)."}, "notes": ["The bands, and so the gap, were made self-consistent with spin–orbit coupling, with no atom moved.", "Coordinates of k are in the reciprocal axes of the conventional cell.", "The remaining notes are on the crystal's structure and ground state.", "The gap in r²SCAN is typically 20 to 30% too narrow, by our tests."], "structure": {"cell": {"a": 5.881, "c": 6.729}, "sites": [["Ba", "3a", 0.346, 0, "1/3"], ["Zn", "3b", 0.4162, 0, "5/6"], ["O", "6c", 0.1272, 0.7036, 0.9593]], "relaxed_in": "r²SCAN", "starting_structure": "a measured one from the Crystallography Open Database"}, "values": {"r²SCAN_gap_without_the_coupling_eV": 2.85, "r²SCAN_gap_with_the_coupling_eV": 2.84, "valence_top_at": "near k = (0, 0, 0.14)", "conduction_bottom_at": "Γ", "valence_spin_splitting_meV": 16, "conduction_spin_splitting_meV": 0, "conduction_spin_splitting_coefficient_α_eV_Å": "under 0.05"}, "ground_state": {"method": "r²SCAN", "program": "dft", "energy_above_hull_meV_per_atom": 0, "magnetic_order": "none"}, "notes_on_the_results": {"notes": ["Without the coupling, neither edge is a threefold level that lies clear of the other bands, so no split-off energy is given.", "Spins at the valence edge: the band's two branches lie 16 meV apart. The edge lies 0.126 Å⁻¹ from Γ, where time reversal makes them meet, and 25 meV higher than the band there. That is more than the splitting, so the edge has been moved by something else, and no Rashba coefficient describes it. Close to Γ the band's branches part by 2αk, with α of 0.38 eV Å along [0 0 1] and next to nothing across it, which doesn't count as the edge's.", "Spins at the conduction edge: the band's two branches lie within 1 meV of each other. Near Γ they have no splitting that is linear in k, or one with a coefficient under 0.05 eV Å."]}, "run_times": {"this_property": ["r²SCAN+SOC single point with band energies (12 atoms, 4×4×4 k-mesh, with a search for the band edges): 2.0 min on 16 vCPUs (AMD EPYC)."]}}